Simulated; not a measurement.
{"formula": "SiS2", "space_group": "P2_1/c", "property": "spin–orbit splittings at the band edges", "method": {"name": "r²SCAN with spin–orbit coupling", "program": "dft", "known_error": "In our tests on 11 semiconductors with no atom heavier than tellurium, r²SCAN's split-off energies were typically 5% under the measured ones (in Carrier and Wei, arXiv:cond-mat/0403409), while its gaps are usually too narrow, and its spin splittings have had only one test against measurement (Sakano et al., arXiv:1205.3005)."}, "notes": ["The bands, and so the gap, were made self-consistent with spin–orbit coupling, with no atom moved.", "The crystal has an inversion, which with time reversal keeps every level twofold, so no band's spins are split.", "Coordinates of k are in the reciprocal axes of the conventional cell.", "The remaining notes are on the crystal's structure and ground state.", "A crystal with this formula and space group has been made, but this one began from another, predicted structure, and needn't have the same arrangement of atoms.", "The gap in r²SCAN+rVV10 is typically 20 to 30% too narrow, by our tests."], "structure": {"cell": {"a": 6.526, "b": 15.585, "c": 11.505, "beta": 90.95}, "sites": [["Si", "4e", 0.1611, 0.1574, 0.2836], ["Si", "4e", 0.1665, 0.5064, 0.2888], ["Si", "4e", 0.3351, 0.1485, 0.7246], ["Si", "4e", 0.3371, 0.6959, 0.219], ["S", "4e", 0.0869, 0.6765, 0.1001], ["S", "4e", 0.1551, 0.032, 0.2091], ["S", "4e", 0.1663, 0.2479, 0.1458], ["S", "4e", 0.223, 0.1064, 0.8891], ["S", "4e", 0.2808, 0.0353, 0.6247], ["S", "4e", 0.3306, 0.6124, 0.3655], ["S", "4e", 0.3439, 0.6752, 0.7807], ["S", "4e", 0.4182, 0.1716, 0.3984]], "relaxed_in": "r²SCAN+rVV10", "starting_structure": "a guess, made by putting other elements into another crystal's structure, and relaxing or resizing it with learned potentials"}, "values": {"r²SCAN_gap_without_the_coupling_eV": 3.46, "r²SCAN_gap_with_the_coupling_eV": 3.46, "valence_top_at": "near k = (0, 0, 0.33)", "conduction_bottom_at": "near k = (0, 0, 0.33)", "valence_spin_splitting_meV": 0, "valence_spin_splitting_coefficient_α_eV_Å": 0, "conduction_spin_splitting_meV": 0, "conduction_spin_splitting_coefficient_α_eV_Å": 0}, "ground_state": {"method": "r²SCAN+rVV10", "program": "dft", "energy_above_hull_meV_per_atom": 0, "magnetic_order": "none"}, "notes_on_the_results": {"notes": ["Without the coupling, neither edge is a threefold level that lies clear of the other bands, so no split-off energy is given."]}, "run_times": {"this_property": ["r²SCAN single point, 2 runs (48 atoms): 8 s (8 k-points) and 15 s (36 k-points) on 16 vCPUs (AMD EPYC).", "r²SCAN single point with band energies, 2 runs (48 atoms, 8 k-points): 18 s (bands at 17 k-points) and 28 s (bands at 35 k-points) on 16 vCPUs (AMD EPYC).", "r²SCAN+SOC single point with band energies (48 atoms, 8 k-points, with a search for the band edges over many further k-points): 40 s on 16 vCPUs (AMD EPYC).", "Together these used 29 vCPU-minutes."]}}